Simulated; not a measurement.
{"formula": "Cu2ZnSiS4", "space_group": "Pc", "property": "surface energy and band edges", "of": {"face": "(0 3 2)", "terminations": ["Cu0.5Zn0.5S (out of Cu2ZnSiS4), with CuZnSiS3 (out of Cu2ZnSiS4) at 1.80 Å and Cu2ZnSiS4 at 3.61 Å beneath it as cut", "CuS (out of Cu2ZnSiS4), with Cu1.5Zn0.5SiS3 (out of Cu2ZnSiS4) at 1.79 Å and Cu2ZnSiS4 at 3.60 Å beneath it as cut"]}, "method": {"name": "r²SCAN on a slab", "program": "dft"}, "notes": ["The cut isn't flat, but goes round some atoms.", "The cut breaks 6.4 Cu–S (2.30 to 2.33 Å) and 3.8 Zn–S (2.32 to 2.34 Å) bonds per nm², for the two new faces together.", "The slab's two sides differ, so its energy and stress are their means, and any pair of numbers is in the order of the terminations.", "The slab is bare and stoichiometric. A learned potential (PET-OMat) chose its cut.", "The remaining notes are on the crystal's structure and ground state.", "r²SCAN puts Cu's and Ag's filled d levels too high, so such a compound's gap is typically 0.6 to 1.1 eV too narrow, and can close."], "caution": "Some of these results are doubtful; see the notes after them.", "values": {"mean_surface_energy_J_per_m2": null, "ionisation_energy_eV": null, "electron_affinity_eV": null}, "structure": {"cell": {"a": 6.112, "b": 6.368, "c": 9.575, "beta": 129.64}, "sites": [["Cu", "2a", 0, 0.1542, 0], ["Cu", "2a", 0.2458, 0.329, 0.7508], ["Zn", "2a", 0.747, 0.3254, 0.2467], ["Si", "2a", 0.5033, 0.1732, 0.499], ["S", "2a", 0.1566, 0.175, 0.5034], ["S", "2a", 0.3762, 0.3297, 0.2586], ["S", "2a", 0.6209, 0.1424, 0.9947], ["S", "2a", 0.8625, 0.3263, 0.7397]], "relaxed_in": "r²SCAN", "starting_structure": "a calculated one from the Materials Project", "slab": {"atoms": 144, "thickness_A": 16.6, "surface_cell": {"a": 6.11, "b": 25.53, "gamma": 90.0}}}, "ground_state": {"method": "r²SCAN", "program": "dft", "energy_above_hull_meV_per_atom": 0, "magnetic_order": "none"}, "notes_on_the_results": {"notes": ["As cut, the slab has an electric field inside, from a polar cut or from charge that passes between its sides, and it wasn't relaxed. Another termination of this face needn't have one. Such a field tilts a slab's levels, and makes its energy depend on its thickness. So its figures are unreliable, and none is given as a value."], "on_the_method": {"known_error": "None applies, since it gives no value."}}, "run_times": {"this_property": ["The learned potential PET-OMat, first guess at the structure, which DFT may not use (16 atoms): 9 s on 4 vCPUs (AMD EPYC).", "The learned potential PET-OMat, screening and relaxations of candidate slabs, 5 runs (at most 128 atoms): from 43 s (1 face) to 6.3 min (16 faces) on 16 vCPUs (AMD EPYC), summing to 11 min.", "r²SCAN relaxation in a fixed cell (32 atoms, 9 k-points, cell with vacuum, 5 steps): 57 s on 4 vCPUs (Intel Xeon 6975P-C).", "r²SCAN relaxation in a fixed cell (48 atoms, 9 k-points, cell with vacuum, 4 steps): 41 s on 16 vCPUs (Intel Xeon).", "r²SCAN single point, 7 runs: from 22 s (32 atoms, 4 k-points, cell with vacuum) to 39 s (32 atoms, 12 k-points, cell with vacuum) on 4 vCPUs, summing to 3.1 min.", "r²SCAN single point, 17 runs: from 28 s (48 atoms, 16 k-points, cell with vacuum) to 11 min (144 atoms, 27 k-points, cell with vacuum) on 16 vCPUs (AMD EPYC), summing to 46 min.", "r²SCAN single point with band energies (48 atoms, 12 k-points, bands at 20 k-points, cell with vacuum): 66 s on 16 vCPUs (AMD EPYC).", "r²SCAN single point with band energies (16 atoms, 36 k-points, bands at 1 k-point): 15 s on 4 vCPUs (AMD EPYC).", "HSE06 single point with band energies (16 atoms, 36 k-points, bands at 3 k-points): 45 s on 16 vCPUs (AMD EPYC).", "HSE06 single point (32 atoms, 4 k-points, cell with vacuum): 4.2 min on 16 vCPUs (AMD EPYC).", "Together these used 17 vCPU-hours.", "These runs were for 7 cuts of its faces together."]}}